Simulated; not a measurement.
{"step": "a step that breaks Si168–C181 and Cl284–H285 and forms Si168–Cl284, Si175–C181 and N189–H285, which the search gave in place of Si–N + HCl → Si–Cl + H–N", "site": "one of the stack's own Si–N bonds", "place": "0.3 Å into the amorphous SiO₂ from interface 1, the Si face, (0001), of 4H-SiC under nitrided SiO₂", "stack": "nitrided SiO₂ on the polar faces of 4H-SiC", "model": "The clean cell has 283 atoms and is 11.1 × 11.1 Å in the plane. It repeats 15 Å of 4H-SiC and 12 Å of amorphous SiO₂, with no vacuum. In the plane the 4H-SiC has r²SCAN's lattice constant (a = 3.078 Å). The film is one small, fully bonded network of about 2.3 g/cm³, which stands in for the glass. It has five N atoms near interface 1, but its band edges and permittivity are taken as the pure oxide's. Interface 1 has six Si–O and five Si–N bonds to the film, with one C adatom on three Si. Interface 2 has three C–Si and three C–O bonds to the film, with eight threefold N atoms in place of C. The cell is one of 48 networks that were annealed by switching bonds under a model of springs, with three H atoms on chosen sorts of site. The learned potential PET-MAD relaxed the lowest, and r²SCAN chose among eight for a low energy, a clean gap, a small field in the channel and a usual density. The cell was aged until 47 anneals and pushes with PET-MAD proposed nothing that r²SCAN put 0.01 eV lower. r²SCAN then relaxed its atoms and its period. A real interface has many local structures, and this is only one.", "method": "Plane-wave PAW DFT in our DFT code, with waves that fade out about a cutoff of 510 eV and end at 561, the one k-point (¼, ¼, ¼) and 0.01 eV of Gaussian smearing. A model of springs sketched routes for this step, with its possible partners and the sides from which they meet. PET-MAD and another learned potential followed those, and proposed 3 routes. The meta-GGA r²SCAN took a single point at each one's top, and relaxed the ends of each, with all atoms free in a fixed lattice. It ran a climbing-image nudged elastic band of five inner images on 1 of them. The screened hybrid HSE06 then relaxed that route's ends and band again. The values in the double range-separated hybrid HISS are single points on HSE06's structures. The values in r²SCAN+rVV10 and the GGA RPBE are single points on r²SCAN's structures. The periodic images of each stage's fitted dipole are removed by this study's own model of layered dielectrics. Every functional's start, top and end were solved with a search for lower electronic states. This is one step at one site of one model, and another mechanism can be lower. The energies have no vibrations, tunnelling or temperature.", "known_errors": "Against 10 measured activation energies of H₂'s reaction with dangling bonds and of the H's loss, with zero-point terms, HSE06 was 0.35 eV off on average (16% of their size). That missed our marks, but beat predicting no change between like cases. The others' mean misses were: HISS 0.36 eV (17%), r²SCAN 0.39 eV (18%). At the Si and Ge of a channel, its barriers counted from H₂ in the gas were on average 0.33 eV too low (21%), and its energies to free an H atom 0.48 eV too high (18%). Some of the measured barriers count from H₂ dissolved in the oxide, which could move that first error by 0.1 eV (6%) either way. Those are all in Si, SiGe, SiC or SiO₂, and no other material's, passivant's or step's energy was checked. In 162 cases drawn at random, a wider search from another seed found a top over 0.1 eV lower in r²SCAN for 11, by up to 1.05 eV (65% of its barrier). In 124 cases, VASP's r²SCAN barrier on the same structures differed by 0.01 eV on average (0.9%).", "notes": ["The path was begun for the named step, so a more direct one between these ends can be much lower.", "In HSE06 and r²SCAN the step between the relaxed ends differs from its name, as Si168–C181 also breaks, Si171–N189 is bonded at both ends, Si168–Cl284 also forms, Si175–C181 also forms and Si171–Cl284 is parted at both ends.", "In HSE06 and r²SCAN no part of the molecule ends on the bond's own Si171.", "In HSE06 the path passes a well of at least 0.27 eV, so it is more than one step, and only one of its tops was climbed.", "In r²SCAN the path passes a well of at least 0.37 eV, so it is more than one step, and only one of its tops was climbed.", "In r²SCAN another route's start, with the reactants placed otherwise, lies 1.74 eV under this one's, so the barrier from there is that much higher."], "conventions": "The reaction energy is the end's less the start's. Each is this route's own local minimum, with the reactants or the products side by side, and their lowest form can lie well under it. Atoms keep their numbers in the clean stack, but for added ones and the site's own H, which follow those, and z runs across the layers. Each near atom is given in one periodic image, so a bond may cross the cell's edge. An IAO charge is an atom's charge in our DFT code's intrinsic atomic orbitals.", "bonds_in_HSE06": {"broken": ["Si168–C181", "Cl284–H285"], "formed": ["Si168–Cl284", "Si175–C181", "N189–H285"]}, "barrier_eV": {"HSE06": 0.36, "HISS": 0.4, "r²SCAN": 0.36, "r²SCAN+rVV10": 0.35, "RPBE": 0.37}, "reverse_barrier_eV": {"HSE06": 1.83, "HISS": 1.85, "r²SCAN": 1.92, "r²SCAN+rVV10": 1.92, "RPBE": 1.94}, "reaction_energy_eV": {"HSE06": -1.47, "HISS": -1.46, "r²SCAN": -1.56, "r²SCAN+rVV10": -1.57, "RPBE": -1.57}, "eV over the neutral site alone and HCl in the gas": {"start": {"HSE06": 2.04, "HISS": 1.89, "r²SCAN": 1.88, "r²SCAN+rVV10": 1.57, "RPBE": 2.93}, "top": {"HSE06": 2.4, "HISS": 2.29, "r²SCAN": 2.24, "r²SCAN+rVV10": 1.93, "RPBE": 3.3}, "end": {"HSE06": 0.58, "HISS": 0.44, "r²SCAN": 0.32, "r²SCAN+rVV10": 0.0, "RPBE": 1.35}}, "agreement_of_the_functionals": {"spread_of_the_barrier": "0.05 eV, or 14% of HSE06's barrier", "all_give_the_reaction_energy_one_sign": true}, "paths": {"HSE06": {"distance_along_it_angstrom": [0.0, 1.14, 2.21, 3.47, 4.36, 5.56, 6.88], "uncorrected_energy_eV": [0.0, 0.2, 0.36, -0.96, -0.7, -0.81, -1.46], "lengths_angstrom": {"Si168–C181": [2.15, 2.11, 2.1, 2.09, 2.11, 2.75, 3.44], "Si168–Cl284": [3.15, 2.95, 3.0, 3.16, 2.74, 2.16, 2.09], "Si171–N189": [1.77, 1.77, 1.8, 1.84, 1.89, 1.95, 1.96], "Si171–Cl284": [3.95, 3.68, 3.74, 3.83, 3.69, 3.66, 3.63], "Si175–C181": [3.5, 3.54, 3.53, 3.55, 3.47, 3.08, 2.15], "N189–H285": [3.33, 2.62, 1.76, 1.03, 1.03, 1.03, 1.03], "Cl284–H285": [1.28, 1.28, 1.33, 2.26, 2.22, 2.4, 2.59]}}, "r²SCAN": {"distance_along_it_angstrom": [0.0, 1.96, 3.31, 4.56, 4.58, 6.28, 7.91], "uncorrected_energy_eV": [0.0, 0.36, -0.88, -0.98, -0.98, -0.61, -1.55], "lengths_angstrom": {"Si168–C181": [2.22, 2.13, 2.12, 2.09, 2.09, 2.73, 3.45], "Si168–Cl284": [3.12, 2.97, 3.04, 3.34, 3.34, 2.91, 2.1], "Si171–N189": [1.77, 1.81, 1.86, 1.74, 1.74, 1.87, 1.97], "Si171–Cl284": [3.95, 3.76, 3.78, 3.88, 3.88, 3.7, 3.64], "Si175–C181": [3.45, 3.51, 3.51, 3.59, 3.59, 3.1, 2.15], "N189–H285": [3.33, 1.81, 1.03, 1.01, 1.02, 1.03, 1.03], "Cl284–H285": [1.29, 1.33, 2.29, 2.2, 2.2, 2.36, 2.6]}}}, "hydrogen's_vibrations_in_r²SCAN": {"moving_atoms_with_all_others_held": ["H285"], "harmonic_modes_per_cm": {"start": [417, 682, 2791], "top": ["190i", 675, 2240], "end": [1020, 1172, 3128]}, "zero_point_energy_to_add_eV": {"barrier": {"H": -0.06, "D": -0.043}, "reverse_barrier": {"H": -0.149, "D": -0.105}, "reaction_energy": {"H": 0.089, "D": 0.063}}}, "rates": {"about": "Estimates as (kT/h) exp(−barrier/kT), with any zero-point term above, and with no entropy or tunnelling. They are for atoms that already lie as at that end, so the supply of a reactant isn't in them. A barrier under 0.15 eV has none, nor has a path with no top between its ends, or an end that is held or that lies over a dip. The isotope ratio is from the harmonic partition functions of the modes above. An error of 0.1 eV is a factor of 18 at 125 °C, and of 6 at 400 °C.", "forward at 125 °C": {"log10_per_second": {"HSE06": 9.1, "HISS": 8.6, "r²SCAN": 9.1, "r²SCAN+rVV10": 9.2, "RPBE": 9.0}, "spread_in_decades": 0.6, "rate_over_that_with_D_for_every_moving_H": 2.0}, "forward at 400 °C": {"log10_per_second": {"HSE06": 10.9, "HISS": 10.6, "r²SCAN": 10.9, "r²SCAN+rVV10": 11.0, "RPBE": 10.8}, "spread_in_decades": 0.4, "rate_over_that_with_D_for_every_moving_H": 1.7}, "reverse at 125 °C": {"log10_per_second": {"HSE06": -8.4, "HISS": -8.6, "r²SCAN": -9.5, "r²SCAN+rVV10": -9.5, "RPBE": -9.8}, "spread_in_decades": 1.4, "rate_over_that_with_D_for_every_moving_H": 3.5}, "reverse at 400 °C": {"log10_per_second": {"HSE06": 0.6, "HISS": 0.4, "r²SCAN": -0.1, "r²SCAN+rVV10": -0.1, "RPBE": -0.3}, "spread_in_decades": 0.9, "rate_over_that_with_D_for_every_moving_H": 2.2}}, "electrons_in_HSE06": {"gap of 4H-SiC, eV": 3.13, "start": {"iao_charges": {"Cl284": -0.07, "H285": 0.24, "Si171": 1.16, "N189": -1.11}}, "top": {"iao_charges": {"Cl284": -0.13, "H285": 0.25, "Si171": 1.14, "N189": -1.1}}, "end": {"iao_charges": {"Cl284": -0.27, "H285": 0.33, "Si171": 1.13, "N189": -0.93}, "localised orbitals over the valence edge of 4H-SiC": [{"eV": 1.11, "spin": "both", "filling": 1.0, "largest_shares": {"C181": 0.4, "Si175": 0.07, "O268": 0.06}}]}}, "ends_in_HSE06": {"start": [{"atom": "Cl284", "bonds_angstrom": {"H285": 1.284}}, {"atom": "H285", "bonds_angstrom": {"Cl284": 1.284}}, {"atom": "Si171", "bonds_angstrom": {"N189": 1.773, "C155": 1.884, "C153": 1.888, "C156": 1.929}, "bond_angles_degrees": [107.1, 107.1, 107.2, 109.7, 111.0, 114.4]}, {"atom": "N189", "bonds_angstrom": {"Si195": 1.752, "Si211": 1.762, "Si171": 1.773}, "bond_angles_degrees": [106.7, 109.3, 134.2]}], "end": [{"atom": "Cl284", "bonds_angstrom": {"Si168": 2.094}}, {"atom": "H285", "bonds_angstrom": {"N189": 1.031}}, {"atom": "Si171", "bonds_angstrom": {"C153": 1.849, "C155": 1.868, "C156": 1.893, "N189": 1.96}, "bond_angles_degrees": [104.3, 106.8, 109.8, 111.0, 111.8, 112.9]}, {"atom": "N189", "bonds_angstrom": {"H285": 1.031, "Si195": 1.856, "Si211": 1.859, "Si171": 1.96}, "bond_angles_degrees": [101.3, 104.3, 104.9, 106.8, 108.2, 129.7]}]}, "near_atoms_in_HSE06_angstrom": {"start": {"H285": [-0.07, -0.95, 1.68], "Cl284": [-0.66, -1.41, 0.63], "N189": [-0.98, 1.4, -0.5], "O241": [1.97, 0.13, -0.63], "Si211": [-1.96, 0.79, 0.83], "O234": [-1.45, 0.37, 2.36], "Si171": [-1.07, 1.25, -2.27], "Si204": [2.56, -1.02, 0.39], "C155": [0.17, -0.01, -2.9], "Si173": [1.91, 0.44, -2.28], "O254": [1.75, -1.59, 1.72], "Si195": [-0.52, 3.03, -0.08], "Si168": [-0.47, -1.79, -2.49], "H182": [-2.39, -2.43, -0.22], "O282": [-3.31, -0.02, 0.35], "C181": [-2.16, -2.32, -1.27], "O238": [-0.09, 3.09, 1.46], "O255": [0.85, 3.5, -0.82], "O278": [-2.58, 2.24, 1.33], "C153": [-2.77, 0.74, -2.93], "Si207": [1.59, -3.01, 2.49], "C156": [-0.67, 2.99, -3.0], "O264": [0.04, -3.43, 2.7], "Si174": [1.04, 3.48, -2.44], "N185": [-1.9, 4.0, -0.58], "Si205": [-3.24, 3.32, 0.31], "Si140": [0.2, 0.03, -4.86], "Si138": [-2.76, 0.77, -4.88], "Si175": [-5.34, -3.15, -2.48]}, "top, those over 0.1 Å from the start": {"H285": [0.0, 0.0, 0.0], "Cl284": [-0.36, -1.2, 0.46], "O254": [1.87, -1.6, 1.78], "H182": [-2.25, -2.41, -0.2], "O264": [0.0, -3.42, 2.6]}, "end, those over 0.1 Å from the start": {"H285": [0.05, 0.76, -0.34], "Cl284": [-0.48, -1.77, -0.48], "N189": [-0.83, 1.29, -0.45], "O234": [-1.42, 0.18, 2.28], "Si171": [-1.04, 1.27, -2.4], "Si204": [2.44, -1.01, 0.36], "C155": [0.26, 0.07, -2.99], "Si173": [1.98, 0.49, -2.34], "O254": [1.47, -1.53, 1.59], "Si168": [-0.2, -1.69, -2.55], "H182": [-3.45, -2.58, -0.17], "C181": [-3.26, -2.55, -1.23], "O238": [0.0, 3.03, 1.47], "Si207": [1.44, -2.93, 2.42], "O264": [-0.07, -3.47, 2.63], "N185": [-1.87, 3.91, -0.58], "Si175": [-5.07, -3.06, -2.27]}}, "run_times": ["r²SCAN relaxation in our DFT code (283 atoms): 42 s on 16 vCPUs (AMD EPYC).", "r²SCAN single point with a search for lower states in our DFT code, 4 runs (283 to 285 atoms): 96 to 152 s each on 16 vCPUs (AMD EPYC, Intel Xeon).", "sketches of the reaction's routes from a model of springs: 3 s on 2 vCPUs (AMD EPYC).", "searches for saddles and their ends with a learned potential, and not DFT (285 atoms): 55 s on one shared H100.", "r²SCAN single point in our DFT code, 3 runs (285 atoms): 33 to 62 s each on 16 vCPUs (AMD EPYC, Intel Xeon).", "r²SCAN relaxation of a reaction's end in our DFT code, 6 runs (285 atoms): 68 to 214 s each on 16 vCPUs (AMD EPYC, AMD EPYC 9755, Intel Xeon 6975P-C).", "search of the reaction's routes with the learned potential PET-MAD (285 atoms): 999 s on 16 vCPUs (AMD EPYC).", "r²SCAN elastic band in our DFT code (285 atoms): 1,777 s on 16 vCPUs (AMD EPYC 9755).", "HSE06 relaxation in our DFT code (283 atoms): 272 s on 16 vCPUs (AMD EPYC).", "HSE06 single point with a search for lower states in our DFT code (283 atoms): 34 s on one H100.", "HSE06 relaxation of a reaction's end in our DFT code, 2 runs (285 atoms): 212 to 266 s each on 16 vCPUs (AMD EPYC).", "HSE06 elastic band in our DFT code (285 atoms): 2,400 s on 32 vCPUs (AMD EPYC).", "HSE06 single point with a search for lower states in our DFT code, 3 runs (285 atoms): 521 to 768 s each on 32 vCPUs (AMD EPYC, Intel Xeon).", "HISS single point with a search for lower states in our DFT code, 3 runs (285 atoms): 484 to 1,183 s each on 32 vCPUs (AMD EPYC, Intel Xeon).", "HISS single point with a search for lower states in our DFT code (283 atoms): 56 s on one H200.", "RPBE single point with a search for lower states in our DFT code, 4 runs (283 to 285 atoms): 91 to 175 s each on 16 vCPUs (AMD EPYC, Intel Xeon).", "r²SCAN+rVV10 single point with a search for lower states in our DFT code, 4 runs (283 to 285 atoms): 89 to 314 s each on 16 vCPUs (AMD EPYC, Intel Xeon).", "r²SCAN displacements of hydrogen in our DFT code, 3 runs (285 atoms): 124 to 388 s each on 16 vCPUs (AMD EPYC, Intel Xeon)."]}